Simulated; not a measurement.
{"property": "adsorption energy beyond DFT", "adsorbate": "HF", "adsorbate_name": "hydrogen fluoride", "adsorbate_formula": "HF", "surface": "a free sheet of graphene", "series": ["Adsorption of the hydrides of C, N, O and F on a free sheet of graphene, changing the element", "Adsorption of the hydrogen halides on a free sheet of graphene, changing the halogen", "Adsorption of fluorinating gases on a free sheet of graphene, changing the gas", "Adsorption of HF on layered materials, changing the material"], "definition": "The energy of the slab with one adsorbate, less those of the relaxed clean slab and the free adsorbate, so that a negative one means binding. It has no zero-point, thermal or spin–orbit term.", "slab": "The sheet has the bulk crystal's lattice, and one atom is held so that it can't drift. Its cell has 50 C, and one adsorbate on one side, which is 0.77 per nm².", "structures": "A value beyond DFT is from single points on r²SCAN+rVV10's lattice and structures, and not at its own minimum. The structure with the adsorbate is the lowest found in which it stays whole, from poses that learned potentials proposed. No atom of it is within bonding distance of the surface, and it has no ordinary hydrogen bond.", "methods": {"RPA": "Exact exchange and the RPA's correlation on PBEsol's orbitals, with PAW, cutoffs of 570 eV for the orbitals and 200 eV for the response, and the DFT code's own corrections for that cutoff and for the mesh. It takes the whole slab, without spin, in a cell 16 Å high, with a shifted 2×2 mesh, and the free adsorbate in a box. The slab has Fermi–Dirac smearing of 0.1 eV.", "the functionals": "Plane-wave PAW DFT, with a dipole correction and Gaussian smearing of 0.2 eV, extrapolated to none. r²SCAN+rVV10 relaxed the slabs at a cutoff of 570 eV with a shifted 3×3 mesh. rev-vdW-DF2 and RPBE-D3 are self-consistent single points on those structures, at 510 eV. D3 is the dftd3 library's, with zero damping for RPBE. The free adsorbate is in a box, at Γ with 0.01 eV of smearing. The DFT code's cutoffs are the middle of a smooth edge, and its single points have its search for lower electronic states. The slab's runs have no spin."}, "known_errors": {"beyond DFT": "This sort of face and adsorbate is unchecked against measurements. Against 7 measured energies of small molecules on graphite, RPA erred by 0.07 eV (24%) on average, nearly all by binding too weakly, which met our marks; r²SCAN+rVV10 erred by 0.01 eV (4%) in the same cases. In tests of convergence alone, a finer mesh or a higher response cutoff moved the RPA by 0.01 eV (1%) on average.", "the functionals": "Against 9 measured energies of hydrocarbons, N₂ and CO on graphite or graphene, r²SCAN+rVV10 passed our check. It missed them by 0.01 eV on average (3% of their mean), and changes between like cases by 0.02 eV (7%). The other methods' errors in the energies were 6% in rev-vdW-DF2 and 6% in RPBE-D3. None of those adsorbates had F, so this case counts as unchecked. In 76 adsorptions of molecules on silicon and, less often, its oxide and nitride, mostly weak ones, the mean differences from our values corrected to CCSD(T) were 8% (0.05 eV) for r²SCAN+rVV10, 10% for rev-vdW-DF2, 12% for ωB97M-V, 15% for RPBE-D3 and 17% for HSE06-D3. In 70 random cases, two searches that were at least as thorough as this one differed by over 0.05 eV in five (by up to 1.2 eV, or about 50%), and in a sixth only one of them found a minimum with the molecule whole. So a lower structure is missed in a few per cent or more. In 25 cases, 1.3 to 2 times the area moved the energy by 0.02 eV on average (1%), and 0.19 at most. In 27 cases on nine crystalline faces, a slab half as thick again moved it by 0.01 eV on average (1%) and 0.08 at most, but on rutile TiO₂(110) the thickness moved it by up to 0.3 eV (12%)."}, "adsorption_energy_eV": {"RPA": -0.07, "r²SCAN+rVV10": -0.15, "rev-vdW-DF2": -0.13, "RPBE-D3": -0.16}, "agreement": "All the methods agree on the sign.", "structure": {"about": "In Å, from the slab's nearest atom, with z along the outward normal.", "cell_ang": [[12.274, 0.0, 0.0], [-6.137, 10.629, 0.0], [0.0, 0.0, 17.0]], "adsorbate": ["F -0.03 0.02 3.10", "H -0.02 0.02 2.17"], "nearest_atoms_of_the_slab": ["C 0.00 0.00 0.00", "C 0.00 1.42 0.00", "C -1.23 -0.71 0.00", "C 1.23 -0.71 0.01", "C -1.23 2.13 0.00", "C -2.46 0.00 0.00", "C 1.23 2.13 0.00", "C -1.23 -2.13 0.01", "C 1.23 -2.13 0.01", "C 2.46 0.00 0.01", "C -2.46 1.42 0.00", "C 2.46 1.42 0.00", "C 0.00 -2.83 0.01"]}, "run_times": ["the RPA on PBEsol's orbitals, in the DFT code, 2 runs (50 to 52 atoms): 87 to 93 s each on one H200.", "the RPA on PBEsol's orbitals, in the DFT code (2 atoms): 12 s on one H100."]}